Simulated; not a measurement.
{"formula": "Mo2N", "space_group": "R-3m", "property": "optical response and colour of a metal", "method": {"name": "r²SCAN", "program": "dft", "known_error": "In our tests on 21 metals, its reflectance near 633 nm missed the measured one by 4 percentage points in the median, but by 19 to 28 in copper, TiN and AuAl₂, and in an earlier test by 38 in VN."}, "notes": ["The spectrum is that of independent particles, without local fields or spin–orbit coupling. The free electrons' damping isn't calculated, but taken as 0.1 eV. The transitions between bands are smeared by 0.1 eV, and their lifetimes, which would smooth peaks and dips, are left out.", "A reflectance is a flat surface's at normal incidence, and the colour is that of its mirror reflection in daylight. They and ε are means over polarisations. The film is free-standing and has that mean ε, and the sunlight is AM1.5G. The sphere is far smaller than the wavelength, and a value for a range is a mean over photon energy. The dip is the lowest clear local minimum from 390 to 750 nm, and its place is only rough.", "The lowest plasmon is taken as the first energy at which ε₁ rises through zero with an ε₂ under 2, or under 5 if that zero is sharp. The strongest peak of energy loss can lie far higher. Over 8 eV ε₁ often grazes zero, so the plasmon can be many eV wide, and another zero could have counted. Its energy hasn't been tested against measurement."], "caution": "The crystal's structure or ground state is in some doubt; see the notes after the results.", "structure": {"cell": {"a": 2.88, "c": 14.975}, "sites": [["Mo", "6c", 0, 0, 0.2428], ["N", "3a", 0, 0, 0]], "relaxed_in": "r²SCAN", "starting_structure": "a calculated one from the Materials Project"}, "values": {"unscreened_plasma_energy_of_free_electrons_eV": 4.64, "least_unscreened_plasma_energy_over_polarisations_eV": 3.9, "polarisation_of_plasmon_and_onset": "across c", "lowest_plasmon_eV": 13.22, "interband_onset_eV": null, "reflectance_percent": {"450 nm": 53, "550 nm": 48, "633 nm": 54, "650 nm": 56}, "permittivity_at_633_nm": {"ε1": 3.9, "ε2": 24}, "dip_in_reflectance": {"wavelength_nm": 550, "reflectance_percent": 48}, "interband_ε2": {"0.5 eV": 12, "0.75 eV": 16, "1 eV": 28, "1.25 eV": 34, "1.5 eV": 35, "2 eV": 22, "3 eV": 30, "5 eV": 14}, "colour_CIELAB": {"L*": 76, "a*": 3, "b*": -3, "C*": 5}, "sunlight_absorbed_by_an_opaque_piece_percent": 44, "daylight_through_a_10_nm_film_percent": 21, "width_of_hyperbolic_range_eV": 0.0, "absorption_of_a_small_sphere_in_water_um2_per_um3": {"400 to 700 nm": 8.3, "700 to 1350 nm": 3.1}, "mean_interband_ε2_from_800_to_2500_nm": 26}, "ground_state": {"method": "r²SCAN", "program": "dft", "energy_above_hull_meV_per_atom": 60, "magnetic_order": "none"}, "notes_on_the_results": {"notes": ["The free electrons' plasma energy is 4.64 eV (5.0 across c and 3.9 along c). The plasmon is given for light polarised across c, where the crystal conducts best. That polarisation's ε₁ first rises through zero at 0.74 eV, but with an ε₂ of 21 that is too damped to count as a plasmon. The lowest zero that is sharp, or has little loss, is the plasmon at 13.22 eV.", "Up to 8 eV, the mean ε₂ of the transitions between bands has local peaks of 39 at 1.6 eV and 33 at 3.2 eV. For light polarised across c, the ε₂ of the transitions between bands is already over 1 at 0.3 eV, the lowest energy that is looked at, so no onset is given. A clear window, in which it stays under 1 just above the plasmon, is looked for only where the plasmon lies under 5 eV.", "Between 0.5 and 5 eV, a small sphere of it in water absorbs with its most prominent peak at 2.05 eV, where its cross-section for each volume is 8.9 μm² per μm³ and ε is 3.1 + 19i for the polarisation that absorbs most. By 5 eV that cross-section has risen further, to 38. The sphere's plasmon needs ε₁ near −3.5 and a small ε₂.", "From 3.24 eV to 4.83 eV, ε₁ is negative for one polarisation and positive for another, and that is the widest of several such stretches. But to count as hyperbolic it has to be larger in size than ε₂ in both, and no such range is 0.05 eV wide. Within that stretch it comes nearest at 4.02 eV, where ε is −10 + 24i across c and 8.3 + 19i along c.", "The remaining notes are on the crystal's structure and ground state.", "Another structure of this formula, one built by analogy with a form of Tc₂N, in space group P6_3/mmc, lies 41 meV per atom below the crystal.", "Another structure of this formula, a measured one (COD 1541975) in space group I4_1/amd, lies 15 meV per atom below the crystal."]}, "run_times": {"this_property": ["r²SCAN single point with independent-particle optics (3 atoms, 1,728 k-points, 23 empty bands): 4.6 min on 4 vCPUs (AMD EPYC)."]}}